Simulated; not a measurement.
{"film": "amorphous InGaZnO₄ (cooled at 270 K/ps)", "defect": "one H in an oxygen vacancy", "method": "Plane-wave PAW DFT in VASP 6.6.1, with the potentials In_d, Ga_d_GW, Zn, O and H, at 450 eV, in a periodic amorphous cell of about 72 metal atoms, made self-consistent at the one k-point (¼, ¼, ¼). Each run begins with a rough one in PBEsol, which in a charged cell gives a BRMIX warning, as it starts from neutral atoms. Every run is a single point at a structure that r²SCAN relaxed in our DFT code, in a cell that a learned potential had quenched. A defect's structure is a minimum from a search about one site. It needn't be the lowest there, nor its charge the stable one. The cell has one defect for about 100 O, and a uniform background cancels any charge. Its O are matched to the perfect film's by the least movement, which also names any vacant site, and a distance from the defect is from the nearest of that site and its H. r²SCAN and LAK are meta-GGAs, and HSE06 is a screened hybrid. A hyperfine coupling, as ESR or ENDOR sees it, is between the cell's one unpaired electron and a nucleus, with the atoms at rest, scalar relativity and no spin–orbit coupling. It has an isotropic (Fermi contact) part and a dipolar one, and its principal values include both. The core's polarisation is included for O, and left out for the metals. The nuclear g-factors are 5.586 for ¹H, −0.758 for ¹⁷O, 1.231 for ¹¹⁵In, 1.344 for ⁶⁹Ga and 0.350 for ⁶⁷Zn, from PySCF's table. An atom's spin is that within its own sphere, so the atoms' spins add up to less than one, and H's small sphere holds only about 37% of a neutral H atom's. The spread is the share of the atoms over which the spin lies, by the participation ratio of their spins' sizes. The pattern's standard deviation is that in field of all the ESR lines together, resolved splittings included, from the couplings of all the cell's In, Ga and H, taken as those isotopes, over all directions, at a g of 2 and in a much greater field. It isn't one line's width, and where one nucleus gives most of it, ESR may see separate lines. In, Ga and Zn count as bonded to O within 2.65, 2.35 and 2.5 Å, and to H within 2.45, 2.2 and 2.25, and H to O within 1.3.", "film's_making": "The film is modelled by 8 cubic, periodic and stoichiometric cells of 168 atoms, with no surface and no hydrogen of their own. A learned potential cooled each from a melt, at 270 K/ps from 1,900 to 700 K, at no pressure. r²SCAN relaxed the cells to zero pressure, though a cube keeps a shear stress of about 1 GPa, and aged them: it put a vacancy (neutral, and +2) or a proton at each O, or a hydride beside each metal atom, relaxed, undid that and relaxed again, and kept any form that was over 0.04 eV lower with no O–O or metal–metal bond. A wider search can still find lower ones. A sputtered or ALD film isn't made so, and its structure may differ.", "known_errors": "Such a form is almost never the stable one, and many sites have none. Of about 2,100, 99% lay over the mean of the two neighbouring charges in HSE06, and a neutral H atom by 1.7 to 3.2 eV. In eight small radicals in r²SCAN, each element's largest principal values were on average within 3% of those of PySCF with all electrons. In another, whose spin lies in a p orbital of O, r²SCAN's isotropic part there was 50% too large, and HSE06's 4%. At a Zn with spin in its d shell, the core's term that is left out can exceed the isotropic coupling. In six defects' cells in r²SCAN, four k-points moved the largest isotropic coupling by at most 3%, though in three the gap closed, so a larger cell, which wasn't tried, might not hold the electron so. LAK's and HSE06's values are at r²SCAN's structure, and would differ at their own. No second code has repeated a film.", "lab_check": "Against the largest principal values at ten nuclei, of interstitial Zn in ZnSe, H in CaF₂, muonium in MgO and the radicals ZnH, GaO and InO, HSE06's median miss was 5%, with eight within 30%, which passes our bars of 15% and three quarters. r²SCAN's was 5%, and LAK's 6%. But the only Ga and In among them, in GaO and InO, were 46 and 68% too small in HSE06, 30 and 44% in r²SCAN, and 10 and 12% in LAK. We found no measured coupling of a vacancy, or in a film.", "series": "Hyperfine couplings: single H atoms in oxygen vacancies in amorphous InGaZnO₄ (cooled at 270 K/ps)", "cell": {"name": "cell 8, site 156, from a later search", "atoms_with_no_defect": "In24 Ga24 Zn24 O96", "side_Å": 12.96, "film's_density_g/cm³": 5.75}, "charge": "0", "hydrogen_is": "H on metal", "metals_about_the_vacant_site_in_the_perfect_film": "In2Zn2", "atoms_within_4_Å_of_the_defect_or_described_below,_by_their_numbers_in_this_cell,_xyz_in_Å": "the vacant site: 0.35 0.03 -0.24; H 167: 0.00 0.00 0.00; Zn 67: 0.36 -1.30 0.91; Zn 55: -0.56 1.13 -1.11; O 103: 2.71 -0.27 -0.91; O 139: -1.11 2.26 0.50; O 130: -0.37 -0.77 -2.66; Ga 35: 2.84 0.30 0.83; In 16: 1.42 -1.77 -2.02; O 73: 0.62 -2.78 -0.36; O 140: 2.01 -0.99 1.86; Ga 24: -2.25 1.06 1.53; O 119: -2.79 -0.48 0.78; O 110: 2.17 1.99 1.02; O 111: 0.38 2.06 -2.59; O 127: -0.95 0.82 2.90; O 165: -0.83 -2.08 2.26; In 6: 0.36 2.45 2.06; O 145: -2.27 1.14 -2.36; Zn 50: -2.64 -2.45 1.14; Ga 41: -0.82 0.90 -3.73; Ga 44: 3.72 0.20 -2.38; In 20: 4.79 5.60 2.35; In 18: 5.53 2.90 4.23; O 83: -1.25 3.76 3.32", "about_this_form": ["A wider search in r²SCAN has since found a lower form at this site and charge.", "In r²SCAN this form's highest filled level lies over the conduction edge or within 0.3 eV of it, so in a larger cell the band may take its electrons."], "electrons": "one more than O²⁻, OH⁻, H⁻ and H₂ need", "spin's_spread": {"r²SCAN": 0.035, "LAK": 0.032, "HSE06": 0.025}, "atom_with_the_most_spin_in_its_sphere": {"r²SCAN": "In 6", "LAK": "In 6", "HSE06": "In 6"}, "nuclei,_which_are_any_H_and_the_atoms_with_the_most_spin_or_contact_density": [{"nucleus": "¹H of atom 167", "neighbours_(and_how_many_O_each_metal_has)": "Zn at 1.63 Å (3 O), Zn at 1.68 Å (4 O); nearest O at 2.56 and 2.79 Å", "spin_in_s,_p_and_d": {"r²SCAN": "0.003 0.000 0.000", "LAK": "0.002 0.000 0.000", "HSE06": "0.002 0.000 0.000"}, "isotropic_coupling_MHz": {"r²SCAN": 9.9, "LAK": 8.1, "HSE06": 7.3}, "principal_values_MHz": {"r²SCAN": [9.1, 9.3, 11.3], "LAK": [7.2, 7.4, 9.5], "HSE06": [6.4, 6.6, 8.9]}}, {"nucleus": "¹¹⁵In of atom 6", "neighbours": "O at 2.14, 2.15, 2.25 and 2.43 Å; nearest metal Zn at 2.86 Å", "from_the_defect_Å": 3.22, "in_the_perfect_film": "O at 2.05, 2.09, 2.14, 2.14 and 2.41 Å; nearest metal Ga at 3.08 Å", "moved_from_there_Å": 2.87, "spin_in_s,_p_and_d": {"r²SCAN": "0.204 0.052 0.002", "LAK": "0.220 0.056 -0.002", "HSE06": "0.252 0.051 0.005"}, "isotropic_coupling_MHz": {"r²SCAN": 6646, "LAK": 7036, "HSE06": 7392}, "principal_values_MHz": {"r²SCAN": [6590, 6600, 6747], "LAK": [6969, 6984, 7156], "HSE06": [7328, 7343, 7505]}}, {"nucleus": "¹⁷O of atom 110", "neighbours_(and_how_many_O_each_metal_has)": "Ga at 1.83 Å (4 O), Zn at 1.93 Å (4 O), In at 2.14 Å (4 O)", "from_the_defect_Å": 2.96, "in_the_perfect_film": "Ga at 1.83 Å (4 O), Zn at 1.87 Å (4 O), In at 2.09 Å (5 O)", "moved_from_there_Å": 0.36, "spin_in_s,_p_and_d": {"r²SCAN": "0.013 0.086 0.000", "LAK": "0.014 0.091 0.000", "HSE06": "0.015 0.094 0.000"}, "isotropic_coupling_MHz": {"r²SCAN": -121, "LAK": -127, "HSE06": -131}, "principal_values_MHz": {"r²SCAN": [-104, -105, -155], "LAK": [-111, -112, -159], "HSE06": [-112, -112, -169]}}, {"nucleus": "¹⁷O of atom 83", "neighbours_(and_how_many_O_each_metal_has)": "Ga at 1.86 Å (4 O), Zn at 2.01 Å (4 O), Zn at 2.06 Å (4 O), In at 2.43 Å (4 O)", "from_the_defect_Å": 5.17, "in_the_perfect_film": "Ga at 1.80 Å (4 O), Zn at 1.92 Å (4 O), Zn at 1.97 Å (4 O)", "moved_from_there_Å": 0.16, "spin_in_s,_p_and_d": {"r²SCAN": "0.010 0.056 0.000", "LAK": "0.010 0.061 0.000", "HSE06": "0.012 0.058 0.000"}, "isotropic_coupling_MHz": {"r²SCAN": -95, "LAK": -97, "HSE06": -105}, "principal_values_MHz": {"r²SCAN": [-84, -84, -116], "LAK": [-86, -86, -118], "HSE06": [-93, -93, -129]}}, {"nucleus": "⁶⁹Ga of atom 35", "neighbours": "O at 1.83, 1.84, 1.84 and 1.88 Å; nearest metal Ga at 2.77 Å", "from_the_defect_Å": 2.72, "in_the_perfect_film": "O at 1.83, 1.83, 1.85 and 1.86 Å; nearest metal Ga at 2.79 Å", "moved_from_there_Å": 0.32, "spin_in_s,_p_and_d": {"r²SCAN": "0.005 0.005 0.001", "LAK": "0.005 0.004 0.001", "HSE06": "0.005 0.005 0.001"}, "isotropic_coupling_MHz": {"r²SCAN": 104, "LAK": 98, "HSE06": 97}, "principal_values_MHz": {"r²SCAN": [100, 100, 112], "LAK": [94, 94, 107], "HSE06": [93, 93, 106]}}, {"nucleus": "¹¹⁵In of atom 20", "neighbours": "O at 2.08, 2.09, 2.12, 2.20 and 2.33 Å; nearest metal Zn at 2.94 Å", "from_the_defect_Å": 7.58, "in_the_perfect_film": "O at 2.06, 2.07, 2.16, 2.17, 2.50 and 2.52 Å; nearest metal Zn at 3.00 Å", "moved_from_there_Å": 0.15, "spin_in_s,_p_and_d": {"r²SCAN": "0.003 0.001 0.000", "LAK": "0.003 0.001 0.000", "HSE06": "0.002 0.001 0.000"}, "isotropic_coupling_MHz": {"r²SCAN": 97.2, "LAK": 77.5, "HSE06": 69.3}, "principal_values_MHz": {"r²SCAN": [96.1, 96.3, 99.1], "LAK": [76.4, 76.6, 79.5], "HSE06": [68.3, 68.4, 71.2]}}, {"nucleus": "¹¹⁵In of atom 18", "neighbours": "O at 2.04, 2.06, 2.10, 2.11 and 2.31 Å; nearest metal Zn at 2.94 Å", "from_the_defect_Å": 7.41, "in_the_perfect_film": "O at 2.07, 2.07, 2.10, 2.21 and 2.34 Å; nearest metal Zn at 2.90 Å", "moved_from_there_Å": 0.25, "spin_in_s,_p_and_d": {"r²SCAN": "0.002 0.001 0.000", "LAK": "0.002 0.001 0.000", "HSE06": "0.002 0.001 0.000"}, "isotropic_coupling_MHz": {"r²SCAN": 69.5, "LAK": 57.4, "HSE06": 53.0}, "principal_values_MHz": {"r²SCAN": [68.4, 68.6, 71.6], "LAK": [56.2, 56.3, 59.7], "HSE06": [51.9, 52.0, 55.1]}}], "ESR_pattern's_standard_deviation_mT": {"whole": {"r²SCAN": 682.2, "LAK": 722.2, "HSE06": 758.6}, "without_the_nucleus_that_adds_most": {"r²SCAN": 19.6, "LAK": 14.9, "HSE06": 13.0}}, "run_times": ["r²SCAN single point with spin, and hyperfine couplings, in VASP (168 atoms): 1,823 s on 16 vCPUs (Intel Xeon).", "LAK single point with spin, and hyperfine couplings, in VASP (168 atoms): 3,571 s on 16 vCPUs (AMD EPYC).", "HSE06 single point with spin, and hyperfine couplings, in VASP (168 atoms): 3,519 s on 32 vCPUs (AMD EPYC)."]}